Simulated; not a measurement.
{"formula": "MoN", "space_group": "P6_3mc", "property": "relaxed structure and ground state", "method": {"name": "r²SCAN+D3", "program": "dft", "in_general": "The crystal is relaxed with density functional theory in a plane-wave PAW code, using r²SCAN+D3, with spin. That is r²SCAN, a meta-GGA functional, with the D3(BJ) correction for dispersion forces. DFT starts from a learned potential's guess (PET-MAD or PET-OMat) where that lies near the starting structure, and from the starting structure too where the guess goes far. A few collinear magnetic orders are tried wherever a moment survives, and the relaxation keeps the starting symmetry unless such an order lowers it. All this is at 0 K, for perfectly ordered crystals, without zero-point energy, spin–orbit coupling or a Hubbard U. D3 adds an attraction between pairs of atoms, whose strength goes by their elements and their numbers of neighbours. It is used with Becke–Johnson damping and without its three-body term. D4 has one, but its pair terms differ too, since they depend on charges and have other fitted numbers. In the binding between layers, chains or molecules, that difference outweighed the triples in about half of 38 crystals that we compared. For some elements the pairs' strength can change abruptly with the number of neighbours, which put steps of up to 75 meV per atom in the energies of their measured crystals as we scaled the cells. Such steps turned up with Cr, Mn, Fe, Co, Ni, Ge, Mo, Tc, Ru, Pd, In, Sn, W, Re, Tl and Pb, though seldom with some of them."}, "notes": ["The dispersion term of r²SCAN+D3 can change abruptly with an atom's number of neighbours. As we scaled measured crystals' cells, this put steps of up to 13 meV per atom in the energies of some with Mo. We didn't check this crystal or its elements' references for such a step. One could make its cell and energy wrong."], "structure": {"cell": {"a": 5.714, "c": 5.625}, "sites": [["Mo", "2a", 0, 0, 0], ["Mo", "6c", 0.4862, 0.5138, 0.0059], ["N", "2b", "1/3", "2/3", 0.7307], ["N", "6c", 0.1665, 0.8335, 0.2625]], "relaxed_in": "r²SCAN+D3", "starting_structure": "a measured one from the Crystallography Open Database", "before_relaxation": {"space_group": "P6_3mc", "cell": {"a": 5.737, "c": 5.619}, "sites": [["Mo", "2a", 0, 0, 0], ["Mo", "6c", 0.4885, 0.5115, 0], ["N", "2b", "1/3", "2/3", 0.73], ["N", "6c", 0.1676, 0.8324, 0.2575]]}}, "values": {"volume_Å3_per_atom": 9.94, "density_g_per_cm3": 9.19, "formation_energy_eV_per_atom": -0.568, "band_gap_eV": 0.0, "magnetic_order": "none"}, "measured": ["Measured at an unlisted temperature: a = 5.737 Å and c = 5.619 Å (Bull et al., Journal of Solid State Chemistry 177, 1488, 2004; COD 1532798). The relaxed volume is 0.7% smaller. In the measured cell, the relaxed fractional coordinates put every atom within 0.03 Å of its measured place."], "notes_on_the_results": {"notes": ["Relaxed MoN: space group P6_3mc, 16 atoms in the primitive cell, 9.94 Å³ per atom, 9.19 g/cm³", "Neighbours: Mo1 has 6 N (3 at 2.12 and 3 at 2.21 Å) and 8 Mo (2 at 2.81 and 6 at 2.86 Å) [MoN₆ octahedron, angles 80 to 98°]. Mo2 has 6 N at 2.14 to 2.20 Å and 8 Mo at 2.62 to 3.09 Å [MoN₆ octahedron, angles 81 to 105°]. N1 has 6 Mo (3 at 2.16 and 3 at 2.19 Å). N2 has 6 Mo at 2.12 to 2.21 Å.", "Formation energy: −0.568 eV per atom, from bcc Mo (space group Im-3m) and N₂ molecules.", "Magnetism: no moments. No lower state came from starting with parallel spins.", "Band gap (r²SCAN+D3): none, so it is a metal. The density of states at the Fermi level, averaged over about 0.1 eV, is 0.33 per eV per atom."]}, "run_times": {"this_calculation": ["r²SCAN+D3 single point, 4 runs (16 atoms): from 7 s (252 k-points, light settings) to 15 s (252 k-points, spin-polarised, light settings) on 4 vCPUs (AMD EPYC), summing to 45 s.", "r²SCAN+D3 relaxation, 2 runs (16 atoms): 28 s (7×7×7 k-mesh, 9 steps) and 35 s (9×9×9 k-mesh, 8 steps) on 16 vCPUs (Intel Xeon).", "r²SCAN+D3 single point with band energies (16 atoms, 7×7×7 k-mesh, bands at 133 k-points): 23 s on 16 vCPUs (Intel Xeon).", "s-dftd3, D3 dispersion energies at several volumes (16 atoms): 1 s on 4 vCPUs (AMD EPYC).", "Together these used 26 vCPU-minutes."]}}